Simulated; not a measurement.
{"material": "amorphous SiO₂/largely crystalline HfO₂ with an oxide layer of 50% Ge and 50% Tl", "family": "dipole layers between amorphous silica and largely crystalline hafnia", "design": {"dopant": "Tl", "codopant": "Ge", "share": 50}, "added_cations_1e14_per_cm2": {"Ge": 3.63, "Tl": 3.63}, "method": "Learned potentials made this structure. NEP89 quenched the two films, and PET-MAD relaxed them, and then, with every mass set to 25 u, melted the middle of the stack at 5000 K, held it at 3200 K for 4.5 ps, cooled it to 1400 K in 9 ps and then to 100 K, and relaxed it. r²SCAN at 500 eV (PAW, Γ point, dipole correction) then relaxed it for up to 12 steps, towards 0.12 eV/Å. Atoms tagged 0 stayed where the potentials put them, and those tagged 2 moved as one body. The undoped stacks' and crystalline oxides' values were calculated beforehand in the DFT code, with the same PAW files. A threshold shift is the vacuum step of a blank, which is the same stack with a layer of HfO₂, less this stack's.", "check_against_measurements": "This method missed its check: for six elements, differences between mean shifts were 0.32 V off, where 0.25 was allowed and predicting no change gives 0.44. That supports a large change's direction, and not its size. The other quantities are unchecked. No measured shift was compared for Ge. No measured shift was compared for Tl.", "limits": "There is no silicon channel, gate metal or fixed charge, and the layer was put at the interface by hand. The potentials have no explicit long-range electrostatics. PET-MAD's energies favour large dipoles more than r²SCAN's do, so it probably exaggerates differences between layers. The slab's free faces can set its gap. The melt's height is fixed by an assumed volume for each oxide, which the added thickness mostly repeats.", "note": "This is one small glass. Its step scatters from glass to glass by 0.6 to 1.2 V, depending on the layer, so only the mean of many is a prediction. A state's shares are as the DFT code divides it among the atoms, and another division would give other shares.", "zero_of_the_shifts": "The blank only adds HfO₂ to HfO₂, which should shift nothing, yet its vacuum step lies 0.26 ± 0.05 V from that of the stack with no layer, for an unknown cause. So the zero of these shifts is unsure by about that much, and those from the blank were mostly more negative than the measured ones.", "threshold_shift_of_all_cells_V": {"mean": -0.809, "standard_error": 0.084, "cells": 128, "mean_from_the_stack_with_no_layer": -0.544}, "r2SCAN": {"vacuum_step_hafnia_less_silica_eV": -0.327, "slab_gap_eV": 3.353, "highest_filled_state_shares": {"Si": 0.02, "O": 0.72, "Hf": 0.02, "Ge": 0.0, "Tl": 0.23}, "lowest_empty_state_shares": {"Si": 0.0, "O": 0.5, "Hf": 0.32, "Ge": 0.16, "Tl": 0.02}, "threshold_shift_V": -1.585, "largest_force_left_eV_per_angstrom": 0.033, "dopants": {"Ge": {"effective_coordination_number": 4.43, "oxygen_bond_angstrom": 1.816, "share_of_its_oxygens_on_Si": 0.06, "share_of_its_oxygens_on_Hf": 0.81}, "Tl": {"effective_coordination_number": 4.44, "oxygen_bond_angstrom": 2.687, "share_of_its_oxygens_on_Si": 0.57, "share_of_its_oxygens_on_Hf": 0.43}}, "Si_O_Si_bridges": 46, "oxygens_on_one_Si": 5, "O_O_bonds": 0}, "structure_from_the_learned_potentials": {"cell_angstrom": [10.5, 10.5, 29.0], "elements": "Si Si O O O O Si Si O Si Si Si O O Si O O O O O Si Si Si O Si Si O O Si Si O Si O O O O O Si Si O O O O O O O O O O O Si O Si O O O Si O O O Si O O O O O O O O Si Si O O O O O O O O Hf Hf O Hf Hf O O Hf O O Hf Hf O O O Hf O O O O O O O Hf O O Hf Hf Hf Hf O O Hf Hf O O O Hf Hf O O O O O O Hf O O Hf Hf O O O O Hf O O Hf O O O Hf O Hf O O O Ge Tl Ge Tl O Ge Ge O O O O O O O Tl Tl", "tags": "010100010111011111010101011000001110111100011011101101011010000110011010122222112222222112211212121211111112222112212221112122121212211111221111111111111111111111", "positions_angstrom": [[0.085, 1.847, 6.256], [1.044, 8.123, 9.275], [5.733, 1.923, 8.919], [1.55, 2.419, 11.299], [9.48, 2.924, 5.625], [9.494, 8.159, 6.196], [8.336, 3.964, 6.252], [1.272, 8.824, 12.271], [6.788, 7.422, 5.967], [3.173, 2.29, 11.261], [6.759, 2.206, 10.186], [3.918, 10.132, 12.252], [6.843, 3.628, 5.678], [3.321, 6.35, 11.355], [4.645, 7.236, 11.137], [3.834, 2.865, 12.629], [5.909, 6.29, 11.462], [10.288, 9.371, 12.582], [8.656, 5.58, 6.148], [8.551, 7.854, 13.777], [0.212, 9.227, 6.548], [0.372, 3.541, 11.249], [4.4, 2.756, 8.524], [9.664, 3.098, 12.208], [8.275, 7.118, 6.628], [8.789, 7.076, 9.756], [1.447, 8.857, 10.648], [4.267, 8.167, 5.185], [3.259, 9.254, 5.935], [3.869, 7.798, 8.304], [1.657, 8.867, 5.824], [5.261, 3.991, 5.938], [7.36, 2.286, 13.151], [8.188, 5.693, 10.27], [1.412, 7.304, 12.841], [4.216, 2.88, 5.313], [4.579, 8.663, 11.893], [6.66, 0.769, 13.039], [7.056, 5.142, 11.288], [3.658, 3.116, 9.915], [1.594, 2.156, 5.707], [10.28, 0.24, 6.06], [2.362, 7.375, 8.731], [4.814, 7.779, 9.598], [2.452, 9.747, 12.91], [8.092, 7.309, 8.248], [8.268, 1.834, 9.595], [3.536, 0.696, 11.063], [6.55, 3.758, 10.602], [3.715, 9.208, 7.506], [8.452, 3.481, 13.267], [8.51, 8.176, 10.962], [5.203, 6.975, 5.864], [7.697, 4.835, 12.717], [8.313, 3.641, 7.833], [7.729, 10.07, 12.571], [8.736, 8.844, 12.51], [0.012, 2.103, 7.858], [10.385, 7.02, 9.514], [4.516, 6.73, 7.304], [3.172, 1.799, 5.984], [5.078, 5.465, 5.239], [3.427, 1.845, 7.595], [1.085, 4.936, 11.74], [10.204, 3.642, 9.769], [3.462, 0.288, 5.428], [4.916, 3.97, 7.551], [5.019, 0.309, 13.184], [6.362, 1.109, 11.272], [9.313, 2.744, 8.726], [2.174, 5.915, 12.442], [0.502, 9.185, 8.166], [0.373, 9.532, 19.972], [4.292, 4.298, 22.002], [1.816, 2.543, 23.76], [4.624, 6.048, 23.814], [9.874, 2.54, 23.814], [1.816, 6.045, 23.761], [6.666, 7.086, 15.645], [1.516, 7.822, 19.641], [3.182, 9.545, 22.287], [7.064, 9.546, 23.758], [5.77, 7.794, 23.388], [0.518, 4.29, 23.39], [4.292, 0.796, 22.003], [1.764, 7.795, 21.801], [0.517, 7.791, 23.388], [3.009, 8.075, 18.22], [9.273, 6.526, 16.26], [0.52, 0.791, 23.39], [8.432, 9.544, 22.287], [2.883, 5.268, 13.746], [2.547, 4.517, 18.118], [9.544, 0.792, 22.002], [6.868, 0.431, 16.606], [7.015, 7.791, 21.801], [5.649, 4.527, 15.206], [1.816, 9.543, 23.76], [0.042, 7.814, 18.17], [7.066, 6.046, 23.761], [7.889, 0.476, 18.514], [10.07, 4.202, 18.145], [6.573, 4.335, 19.725], [5.585, 1.57, 17.907], [7.921, 7.784, 18.272], [6.706, 7.859, 19.792], [9.246, 2.286, 18.297], [3.181, 6.047, 22.287], [5.767, 0.794, 23.389], [4.624, 9.544, 23.814], [7.062, 2.543, 23.759], [9.272, 6.136, 18.347], [9.335, 9.435, 18.55], [9.875, 6.042, 23.812], [1.764, 4.294, 21.804], [8.196, 9.308, 20.265], [8.431, 2.541, 22.288], [8.432, 6.042, 22.287], [4.622, 2.547, 23.815], [6.773, 0.511, 14.708], [2.783, 2.542, 19.906], [4.652, 6.316, 17.119], [9.542, 4.29, 22.003], [5.522, 2.654, 20.347], [3.182, 2.546, 22.287], [7.014, 0.793, 21.803], [2.986, 0.58, 18.168], [5.767, 4.295, 23.39], [3.799, 2.553, 17.982], [7.012, 4.296, 21.804], [7.991, 2.698, 19.878], [1.764, 0.796, 21.802], [9.543, 7.793, 22.0], [4.018, 3.768, 14.422], [8.064, 5.958, 20.133], [2.901, 6.067, 20.082], [6.407, 1.029, 19.807], [0.34, 6.036, 19.826], [4.293, 7.796, 22.0], [9.874, 9.542, 23.814], [1.478, 0.76, 19.662], [2.912, 9.594, 20.177], [1.252, 4.226, 19.662], [8.43, 9.389, 16.342], [7.322, 5.032, 17.755], [5.152, 9.605, 17.093], [6.19, 5.599, 16.494], [9.944, 1.261, 14.934], [3.988, 9.559, 18.493], [6.672, 9.806, 9.326], [3.412, 2.82, 16.008], [8.293, 7.778, 15.551], [3.967, 5.679, 18.654], [10.497, 0.668, 18.067], [9.127, 3.676, 14.674], [5.487, 9.576, 19.648], [8.244, 1.982, 16.622], [5.471, 6.224, 19.709], [4.962, 4.158, 18.45], [0.272, 2.44, 19.875], [4.128, 8.189, 15.388], [0.467, 4.906, 15.479]]}, "structure_after_r2SCAN": {"cell_angstrom": [10.5, 10.5, 29.0], "elements": "Si Si O O O O Si Si O Si Si Si O O Si O O O O O Si Si Si O Si Si O O Si Si O Si O O O O O Si Si O O O O O O O O O O O Si O Si O O O Si O O O Si O O O O O O O O Si Si O O O O O O O O Hf Hf O Hf Hf O O Hf O O Hf Hf O O O Hf O O O O O O O Hf O O Hf Hf Hf Hf O O Hf Hf O O O Hf Hf O O O O O O Hf O O Hf Hf O O O O Hf O O Hf O O O Hf O Hf O O O Ge Tl Ge Tl O Ge Ge O O O O O O O Tl Tl", "tags": "010100010111011111010101011000001110111100011011101101011010000110011010122222112222222112211212121211111112222112212221112122121212211111221111111111111111111111", "positions_angstrom": [[0.085, 1.847, 6.256], [1.027, 8.099, 9.254], [5.733, 1.923, 8.919], [1.469, 2.384, 11.207], [9.48, 2.924, 5.625], [9.494, 8.159, 6.196], [8.336, 3.964, 6.252], [1.2, 8.82, 12.241], [6.788, 7.422, 5.967], [3.086, 2.241, 11.17], [6.748, 2.244, 10.17], [3.838, 10.134, 12.192], [6.843, 3.628, 5.678], [3.302, 6.34, 11.319], [4.627, 7.231, 11.131], [3.725, 2.812, 12.536], [5.906, 6.306, 11.479], [10.214, 9.344, 12.583], [8.656, 5.58, 6.148], [8.374, 7.82, 13.644], [0.212, 9.227, 6.548], [0.33, 3.543, 11.203], [4.4, 2.756, 8.524], [9.611, 3.107, 12.14], [8.275, 7.118, 6.628], [8.802, 7.032, 9.728], [1.369, 8.856, 10.624], [4.267, 8.167, 5.185], [3.259, 9.254, 5.935], [3.869, 7.798, 8.304], [1.657, 8.867, 5.824], [5.261, 3.991, 5.938], [7.365, 2.21, 13.149], [8.19, 5.68, 10.299], [1.354, 7.292, 12.775], [4.216, 2.88, 5.313], [4.513, 8.664, 11.867], [6.606, 0.73, 12.936], [7.045, 5.145, 11.315], [3.617, 3.119, 9.881], [1.594, 2.156, 5.707], [10.28, 0.24, 6.06], [2.362, 7.375, 8.731], [4.818, 7.762, 9.592], [2.373, 9.763, 12.86], [8.092, 7.309, 8.248], [8.262, 1.849, 9.603], [3.452, 0.652, 10.961], [6.522, 3.79, 10.584], [3.715, 9.208, 7.506], [8.435, 3.423, 13.263], [8.537, 8.164, 10.881], [5.203, 6.975, 5.864], [7.658, 4.785, 12.745], [8.313, 3.641, 7.833], [7.65, 10.045, 12.342], [8.668, 8.827, 12.422], [0.012, 2.103, 7.858], [10.392, 6.961, 9.455], [4.516, 6.73, 7.304], [3.172, 1.799, 5.984], [5.078, 5.465, 5.239], [3.427, 1.845, 7.595], [1.056, 4.932, 11.664], [10.186, 3.688, 9.722], [3.462, 0.288, 5.428], [4.916, 3.97, 7.551], [4.929, 0.358, 13.091], [6.292, 1.165, 11.241], [9.313, 2.744, 8.726], [2.13, 5.913, 12.377], [0.502, 9.185, 8.166], [0.086, 9.399, 19.753], [3.965, 4.157, 21.774], [1.489, 2.402, 23.532], [4.298, 5.907, 23.586], [9.548, 2.4, 23.586], [1.489, 5.904, 23.532], [6.425, 6.97, 15.428], [1.234, 7.678, 19.419], [2.855, 9.404, 22.059], [6.738, 9.406, 23.53], [5.443, 7.653, 23.16], [0.191, 4.149, 23.161], [3.965, 0.655, 21.775], [1.438, 7.655, 21.573], [0.19, 7.651, 23.16], [2.776, 7.892, 18.012], [9.012, 6.39, 16.073], [0.194, 0.65, 23.161], [8.106, 9.403, 22.058], [2.805, 5.248, 13.682], [2.254, 4.383, 17.898], [9.218, 0.652, 21.774], [6.634, 0.298, 16.436], [6.688, 7.65, 21.573], [5.548, 4.327, 15.023], [1.489, 9.402, 23.532], [-0.223, 7.681, 17.957], [6.739, 5.906, 23.533], [7.63, 0.35, 18.322], [9.807, 4.068, 17.939], [6.258, 4.219, 19.502], [5.324, 1.443, 17.679], [7.643, 7.643, 18.053], [6.418, 7.734, 19.565], [8.957, 2.17, 18.097], [2.854, 5.906, 22.059], [5.44, 0.653, 23.161], [4.297, 9.403, 23.585], [6.736, 2.402, 23.53], [8.99, 5.999, 18.152], [9.062, 9.299, 18.342], [9.548, 5.901, 23.583], [1.438, 4.154, 21.576], [7.89, 9.167, 20.039], [8.104, 2.4, 22.06], [8.105, 5.901, 22.058], [4.295, 2.407, 23.587], [6.731, 0.287, 14.54], [2.465, 2.41, 19.68], [4.357, 6.113, 16.805], [9.215, 4.149, 21.775], [5.186, 2.518, 20.096], [2.855, 2.406, 22.058], [6.688, 0.653, 21.574], [2.724, 0.438, 17.955], [5.44, 4.155, 23.162], [3.537, 2.421, 17.807], [6.685, 4.155, 21.576], [7.664, 2.58, 19.651], [1.438, 0.656, 21.574], [9.216, 7.652, 21.771], [3.851, 3.677, 14.318], [7.744, 5.836, 19.917], [2.594, 5.914, 19.853], [6.109, 0.911, 19.587], [0.035, 5.904, 19.624], [3.966, 7.655, 21.772], [9.548, 9.401, 23.585], [1.179, 0.627, 19.435], [2.602, 9.443, 19.941], [0.949, 4.09, 19.443], [8.224, 9.255, 16.206], [7.062, 4.903, 17.559], [4.904, 9.462, 16.894], [5.963, 5.477, 16.282], [9.812, 1.084, 14.874], [3.716, 9.416, 18.28], [6.732, 9.798, 9.42], [3.176, 2.693, 15.836], [8.055, 7.666, 15.394], [3.664, 5.576, 18.39], [10.22, 0.549, 17.842], [9.172, 3.575, 14.642], [5.185, 9.457, 19.444], [7.966, 1.874, 16.423], [5.154, 6.13, 19.428], [4.673, 4.046, 18.226], [-0.04, 2.295, 19.683], [3.86, 8.067, 15.202], [0.419, 4.944, 15.421]]}, "run_times": ["melt and quench of 2 cells with the learned potential PET-MAD, 64 runs (162 atoms): 2,270 to 5,699 s each on 4 vCPUs (AMD EPYC, Intel Xeon).", "r²SCAN relaxation, 128 runs (162 atoms): 89 to 699 s each on 16 vCPUs (AMD EPYC, Intel Xeon).", "HSE06 single point, 4 runs (162 atoms): 408 to 1,136 s each on 16 vCPUs (AMD EPYC, Intel Xeon)."]}